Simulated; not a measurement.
{"formula": "PbFe3(PO4)(SO4)(OH)6", "space_group": "R3m", "property": "magnetocrystalline anisotropy and orbital moments", "method": {"name": "r²SCAN with spin–orbit coupling, in the projected form, by second variation, without the spins' canting", "program": "dft", "known_error": "On insulators with first-row d³ or high-spin d⁵ ions in our tests, it missed the measured anisotropy by up to 0.35 meV per magnetic atom. On eight of those in the DFT code, second variation missed by up to 0.13 meV, which was half of that crystal's measured value, and gave the wrong sign for one with a tiny anisotropy. r²SCAN has no unique form for spins that can tilt. On 60 random magnets with small cells, in the DFT code but with older PAW data and coarser k-meshes, the spin–orbit part in its multicollinear form, which we trust less, differed from the projected form's by a median of 21%, and had the other sign for 6."}, "notes": ["These values belong to the calculated collinear order, which may well not be the real one, and another order would have others.", "The anisotropy is for 0 K, and includes the dipolar energy. We haven't tested the orbital moments against measurements.", "An element's sites are numbered as they come in the structure.", "The remaining notes are on the crystal's structure and ground state.", "In our tests on oxides, the gap in r²SCAN with a U missed measured ones by 0.5 eV on average, and was about as often too wide as too narrow.", "r²SCAN+U can choose the wrong magnetic order, or give one to a crystal that really has none."], "caution": "Some of these results are doubtful; see the notes after them.", "structure": {"cell": {"a": 7.317, "c": 16.776}, "sites": [["Pb", "3a", 0, 0, -0.0021], ["Fe", "9b", 0.164, 0.836, 0.8279], ["H", "9b", 0.1337, 0.8663, 0.556], ["H", "9b", 0.1978, 0.8022, 0.1083], ["P", "3a", 0, 0, 0.6843], ["S", "3a", 0, 0, 0.3091], ["O", "3a", 0, 0, 0.3967], ["O", "3a", 0, 0, 0.5937], ["O", "9b", 0.1144, 0.8856, 0.7172], ["O", "9b", 0.1264, 0.8736, 0.1303], ["O", "9b", 0.207, 0.793, 0.5357], ["O", "9b", 0.2229, 0.7771, 0.9461]], "relaxed_in": "r²SCAN+U (U = 2.5 eV on Fe)", "starting_structure": "a measured one from the Crystallography Open Database"}, "values": {"anisotropy_constant_MJ_per_m3": 0.09, "anisotropy_energy_meV_per_magnetic_atom": 0.049, "easy_axis": "[0.54 1 0.05]", "hard_axis": "[0.09 −0.39 1]", "direction_is_clear_of_the_known_error": false, "orbital_moments_μB": {"spins along [0.54 1 0.05]": {"Fe": 0.015}, "spins along [1 −0.03 −0.06]": {"Fe": 0.015}}}, "ground_state": {"method": "r²SCAN+U", "program": "dft", "energy_above_hull_meV_per_atom": 0, "magnetic_order": "antiferromagnetic"}, "notes_on_the_results": {"notes": ["In the calculated order, spins are opposed in 2/3 of the Fe–Fe pairs at 3.60 Å and in 2/3 at 3.72 Å. The real crystal's pattern can be another.", "Spin–orbit coupling is added to the collinear state by second variation. In r²SCAN the spin moments within atomic spheres are Fe ±3.92; O3 ±0.11; O4 ±0.09 and 0.00; O5 ±0.09 and 0.00; O6 ±0.04 μB. This calculation leaves out the U, so its moments and gap differ from the ground state's. Without spin–orbit coupling, and on a rough k-mesh, the gap is about 1.6 eV.", "The easiest direction comes out as [0.54 1 0.05]. Spins along [1 −0.03 −0.06] cost 0.049 meV per magnetic atom more, and along [0.09 −0.39 1], the hardest, 0.068. The barrier between the first two is K = 0.090 MJ/m³. K is less than semilocal functionals usually miss by in an insulator, so which direction is easier isn't settled. The order has less symmetry than the crystal, and this is for the domain whose spins are reversed by the shortest step along [1 2 −1] and kept by that along [211].", "In meV per magnetic atom, the energy along [1 −0.03 −0.06] less that along [0.54 1 0.05] is made of +0.0108 from spin–orbit coupling in second variation and +0.0380 from the dipolar fields between the atoms (without a sample's shape). Half the change in each element's spin–orbit energy is Pb +0.0011, Fe +0.0098, H +0.0000, P +0.0000, S +0.0000, O +0.0002. That splits what two elements cause together equally between them, and would add up to the first part if second order were exact.", "Orbital moments are means over a site's atoms, projected on orthogonalised (Löwdin) atomic orbitals, in second variation, and positive where parallel to the atom's spin.", "The dipolar part is summed over the spin density of the run without spin–orbit coupling. It leaves out each atom's field on itself, taking an atom to be all the points that lie nearest to it. With touching spheres as the atoms, it would be +0.0384 meV per magnetic atom, in place of +0.0380.", "In its projected form, r²SCAN sees the spin density only along the direction that is being tested, so a tilt of the spins away from that direction has no exchange field. Symmetry lets the spins cant when they lie along some of these directions. The projected form leaves out the energy of that canting, which can exceed the whole anisotropy, and reverse its sign. Second variation in the multicollinear form, which includes canting but can also give an ion a false anisotropy, above all one of spin ½, would make the whole energy along [1 −0.03 −0.06] less that along [0.54 1 0.05] +0.040 meV per magnetic atom, in place of +0.049.", "The finest k-mesh has 192 points, with a smearing of 0.05 eV. The directions are compared by their free energies at that smearing. The PAW data and the cutoff, of 594 eV, are the defaults of the DFT code.", "The remaining notes are on the crystal's structure and ground state.", "A non-collinear magnetic order, of which none was calculated, is likely to be lower.", "In its magnetic order, a distortion shifts atoms by up to 0.08 Å, which is averaged out in the structure that is given."]}, "run_times": {"this_property": ["r²SCAN single point (52 atoms, 24 k-points, spin-polarised): 62 s on 8 vCPUs (Intel Xeon).", "NumPy and SciPy, dipolar sum over the spin density: 48 s on 8 vCPUs (Intel Xeon).", "r²SCAN single point with force-theorem magnetic anisotropy, continued from the converged state, 3 runs (52 atoms, 24 k-points, spin-polarised): from 2.8 min to 15 min (192-point k-mesh for the non-self-consistent bands) on 8 vCPUs (Intel Xeon), summing to 29 min.", "Together these used 4.1 vCPU-hours."]}}